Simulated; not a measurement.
{"formula": "Pd2Au3Zn", "space_group": "P-1", "property": "plasma frequency and Fermi velocity", "method": {"name": "r²SCAN", "program": "The DFT code and BoltzTraP2 26.3.1", "known_error": "In our tests on 28 metals, its plasma frequencies missed the measured ones by 13% in the median and were mostly too high, most of all in the magnets Fe and FeSn, at 1.7 and 2.6 times the measured."}, "notes": ["BoltzTraP2 interpolated the bands from 4422 irreducible k-points. The sums over the Fermi surface are at 300 K, without spin–orbit coupling. The plasma frequency is Drude's, unscreened. All electrons are taken to have one mean free path λ, which isn't calculated. Correlations that make electrons heavier are left out."], "values": {"plasma_frequency_eV": 6.32, "rms_fermi_velocity_1e5_m_per_s": 8.9, "resistivity_times_mean_free_path_1e-16_ohm_m2": 11.5, "lowest_plasma_frequency_eV": 5.77, "highest_plasma_frequency_eV": 6.96, "resistivity_times_mean_free_path_along_best_axis_1e-16_ohm_m2": 9.83, "resistivity_times_mean_free_path_along_worst_axis_1e-16_ohm_m2": 13.5}, "structure": {"cell": {"a": 4.936, "b": 6.472, "c": 6.914, "alpha": 113.16, "beta": 91.48, "gamma": 106.63}, "sites": [["Pd", "2i", 0.0782, 0.3835, 0.3065], ["Pd", "2i", 0.2928, 0.6228, 0.0373], ["Au", "2i", 0.1255, 0.1304, 0.8804], ["Au", "2i", 0.1996, 0.8685, 0.4531], ["Au", "2i", 0.4764, 0.1429, 0.2216], ["Zn", "2i", 0.3713, 0.3818, 0.6445]], "relaxed_in": "r²SCAN", "starting_structure": "a calculated one from the Alexandria database"}, "ground_state": {"method": "r²SCAN", "program": "dft", "energy_above_hull_meV_per_atom": 55, "magnetic_order": "none"}, "notes_on_the_results": {"notes": ["The plasma frequency is 6.96 eV at 23° from [101], 6.18 at 19° from b and 5.77 at 17° from [10−1], with a root mean square of 6.32. On their own k-mesh, these sums have 0.31 states per eV and atom at the Fermi level.", "The resistivity times λ is 9.83 × 10⁻¹⁶ Ω m² at 28° from [101], 11.7 at 20° from b and 13.5 at 23° from [1−1−1], with a harmonic mean of 11.5."]}, "run_times": {"this_property": ["r²SCAN single point with band energies, 12 runs (12 atoms, 240 k-points): from 30 s to 98 s (both of those: bands at 884 k-points) on 16 vCPUs, summing to 10 min.", "BoltzTraP2, band interpolation and Boltzmann transport, 3 runs (12 atoms, 7 bands): from 11 s (211 irreducible k-points) to 23 s (1,570 irreducible k-points) on 4 vCPUs (AMD EPYC), summing to 48 s.", "BoltzTraP2, band interpolation and Boltzmann transport (12 atoms, 7 bands, 4,422 irreducible k-points): 68 s on 32 vCPUs (AMD EPYC).", "Together these used 3.4 vCPU-hours."]}}